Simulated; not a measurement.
{"formula": "BP2H5", "space_group": "P1", "property": "effective masses", "method": {"name": "r²SCAN+rVV10 without spin–orbit coupling or phonons, as the bare bands' conductivity masses, averaged over each edge's carriers at 300 K", "program": "The DFT code and BoltzTraP2 26.3.1", "known_error": "In our tests against HSE06 with spin–orbit coupling, r²SCAN's mean masses were 8% off for the electrons of 12 semiconductors and 13% off for the holes of nine, which were mostly too light."}, "notes": ["A carrier's mass is the harmonic mean over directions.", "The distance to the next band is the least at one k-point, among the states within 0.1 eV of the edge.", "Coordinates of k are in the reciprocal axes of the conventional cell.", "The remaining notes are on the crystal's structure and ground state.", "The gap in r²SCAN+rVV10 is typically 20 to 30% too narrow, by our tests."], "structure": {"cell": {"a": 4.375, "b": 4.948, "c": 5.091, "alpha": 111.56, "beta": 107, "gamma": 105.16}, "sites": [["B", "1a", 0, 0, 0], ["P", "1a", 0.1698, 0.7442, 0.7393], ["P", "1a", 0.6154, 0.053, 0.7226], ["H", "1a", -0.0858, 0.5373, 0.4282], ["H", "1a", 0.2471, 0.2569, 0.1746], ["H", "1a", 0.2712, 0.5286, 0.8243], ["H", "1a", 0.5475, 0.8229, 0.4206], ["H", "1a", 0.8987, 0.8735, 0.139]], "relaxed_in": "r²SCAN+rVV10", "starting_structure": "a calculated one from the Alexandria database"}, "values": {"electron_mass_mₑ": 0.99, "electron_masses_by_direction_mₑ": {"at 11° from [1−1−1]": 0.61, "at 17° from [111]": 1.2, "at 19° from b": 1.9}, "electron_density_of_states_mass_mₑ": 1.7, "effective_density_of_conduction_states_at_300_K_per_cm3": 5.4e+19, "conduction_bottom_at": "near k = (0.1, 0.07, −0.12)", "distance_to_the_next_conduction_band_eV": 0.62, "hole_mass_mₑ": 1.3, "hole_masses_by_direction_mₑ": {"at 10° from [1−10]": 0.57, "at 20° from [110]": 2.7, "at 13° from the normal to the ab plane": 5.5}, "hole_density_of_states_mass_mₑ": 3.3, "effective_density_of_valence_states_at_300_K_per_cm3": 1.5e+20, "valence_top_at": "zone-boundary point k = (0.5, −0.5, 0)", "distance_to_the_next_valence_band_eV": 1.41}, "ground_state": {"method": "r²SCAN+rVV10", "program": "dft", "energy_above_hull_meV_per_atom": 79, "magnetic_order": "none"}, "run_times": {"this_property": ["r²SCAN+rVV10 single point with band energies, 5 runs (8 atoms, 120 k-points): from 5 s (bands at 320 k-points) to 10 s (bands at 307 k-points) on 16 vCPUs (Intel Xeon), summing to 38 s.", "r²SCAN+rVV10 single point with band energies (8 atoms, 120 k-points, bands at 1 k-point): 4 s on 4 vCPUs (Intel Xeon).", "BoltzTraP2, band interpolation and Boltzmann transport (8 atoms, 2 bands, 825 irreducible k-points): 27 s on 4 vCPUs (AMD EPYC).", "Together these used 12 vCPU-minutes."]}}